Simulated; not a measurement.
{"formula": "Sr2CdIrO6", "space_group": "P2_1/c", "property": "effective masses", "method": {"name": "r²SCAN without spin–orbit coupling or phonons, as the bare bands' conductivity masses, averaged over each edge's carriers at 300 K", "program": "The DFT code and BoltzTraP2 26.3.1"}, "notes": ["A carrier's mass is the harmonic mean over directions.", "The distance to the next band is the least at one k-point, among the states within 0.1 eV of the edge.", "The masses are averaged over magnetic domains.", "Spin–orbit coupling on its heavy atoms can change the masses markedly.", "The moments are held in their order, which a real crystal may have lost at 300 K. Another order, even of nearly the same energy, can halve or double a heavy mass.", "The remaining notes are on the crystal's structure and ground state.", "With spin–orbit coupling a gap in r²SCAN is usually too narrow, so it needn't be nearer the real one than the gap without.", "The magnetic orders were compared without spin–orbit coupling, which is strong on Ir, and can change which is lowest.", "r²SCAN can choose the wrong magnetic order, or give one to a crystal that really has none."], "caution": "Some of these results are doubtful; see the notes after them.", "values": {"electron_mass_mₑ": 4.7, "electron_masses_by_direction_mₑ": {"at 8° from the normal to the ab plane": 3.5, "at 8° from a": 5.6, "along b": 6.0}, "electron_density_of_states_mass_mₑ": 6.5, "effective_density_of_conduction_states_at_300_K_per_cm3": 4.1e+20, "distance_to_the_next_conduction_band_of_its_spin_eV": 0.01, "hole_mass_mₑ": 3.1, "hole_masses_by_direction_mₑ": {"at 6° from the normal to the ab plane": 2.2, "along b": 3.5, "at 6° from a": 4.3}, "hole_density_of_states_mass_mₑ": 3.1, "effective_density_of_valence_states_at_300_K_per_cm3": 1.4e+20, "distance_to_the_next_valence_band_of_its_spin_eV": 0.07}, "structure": {"cell": {"a": 5.716, "b": 5.85, "c": 9.915, "beta": 125.07}, "sites": [["Sr", "4e", 0.2598, 0.0474, 0.7493], ["Cd", "2a", 0, 0, 0], ["Ir", "2d", 0.5, 0, 0.5], ["O", "4e", 0.1875, 0.0257, 0.2702], ["O", "4e", 0.2668, 0.6874, 0.0399], ["O", "4e", 0.3638, 0.2289, 0.0469]], "relaxed_in": "r²SCAN", "starting_structure": "a calculated one from the Alexandria database"}, "ground_state": {"method": "r²SCAN", "program": "dft", "energy_above_hull_meV_per_atom": 0, "magnetic_order": "antiferromagnetic"}, "notes_on_the_results": {"notes": ["The gap of these bands, 0.87 eV, is well under HSE06's, 2.04, so their edges may be other states than the real ones, or have other shapes.", "The magnetic cell is twice as large as the crystal's primitive cell. That folds the bands, so the next band can be the same one, brought from another wavevector.", "The remaining notes are on the crystal's structure and ground state.", "The ground state's band edges weren't searched for again with spin–orbit coupling, so its gap with that may be too wide.", "Without a U, the gap in r²SCAN of a compound with moments on an open d shell can be several times too narrow."], "on_the_method": {"known_error": "We have no test on magnets or on bands as narrow as its electrons' and holes', whose masses depend strongly on the functional, and whose real carriers often hop as small polarons."}}, "run_times": {"this_property": ["r²SCAN single point with band energies, 5 runs (40 atoms, 96 k-points, spin-polarised): from 1.7 min (bands at 50 k-points) to 9.2 min (bands at 320 k-points) on 16 vCPUs (Intel Xeon), summing to 28 min.", "BoltzTraP2, band interpolation and Boltzmann transport (40 atoms, 24 bands, 575 irreducible k-points): 12 s on 4 vCPUs (AMD EPYC).", "Together these used 7.4 vCPU-hours."]}}